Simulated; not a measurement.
{"formula": "BaPt3AuGa", "space_group": "P-6m2", "property": "Mössbauer parameters", "of": {"nucleus": "197Au"}, "method": {"name": "r²SCAN", "program": "dft", "known_error": "Those of linear gold(I) were 11 to 38% too small, and those of square-planar gold(III) up to 1.9 mm/s off, most of all where the measured one is near zero."}, "notes": ["Spin–orbit coupling is left out, which can move the gradients at and beside Pt and Au. In our tests it moved some heavy elements' by next to nothing, and Bi's in Bi₂Se₃ by over half.", "The line was fitted to shifts from −1.47 to +2.45 mm/s, so one outside that range may be further off."], "values": {"sites": {"Au": {"isomer_shift_mm_per_s": null, "quadrupole_splitting_mm_per_s": -3.03, "Vzz_1e21_V_per_m2": -28.5, "asymmetry": 0, "Vzz_axis": "along c"}}}, "structure": {"cell": {"a": 5.787, "c": 4.126}, "sites": [["Ba", "1a", 0, 0, 0], ["Pt", "3k", 0.5056, 0.4944, 0.5], ["Au", "1c", "1/3", "2/3", 0], ["Ga", "1e", "2/3", "1/3", 0]], "relaxed_in": "r²SCAN", "starting_structure": "a calculated one from the Open Quantum Materials Database"}, "ground_state": {"method": "r²SCAN", "program": "dft", "energy_above_hull_meV_per_atom": 26, "magnetic_order": "none"}, "notes_on_the_results": {"notes": ["The parameters are for atoms at rest. Velocities are for the γ ray of 77.3 keV. The splitting has the sign of eQVzz, for the ground level's tabulated quadrupole moment Q of +547 mb (Stone, IAEA, INDC(NDS)-0833, 2021).", "At Au the isomer shift comes out as +3.08 mm/s.", "By Löwdin's projections in the DFT code, Au's d orbitals hold 9.62 electrons, and dxy + dx²−y² − (dxz + dyz)/2 − dz² is +0.06, with z along the axis of Vzz. These counts move charge from anions to cations, so they compare only between sites with like neighbours, and to about 0.03 electron. A positive imbalance makes Vzz more positive, but uneven p orbitals, which aren't counted, often outweigh it.", "The isomer shift is against a source in Pt, from the density at the nucleus by a straight line that is fitted to the measured shifts of 12 sites. It misses those by nearly a fifth of their range, so the shift isn't given as a value."]}, "run_times": {"this_property": ["r²SCAN single point with electric field gradients (6 atoms, 3,920 k-points): 94 s on 4 vCPUs (Intel Xeon).", "r²SCAN single point with electric field gradients on a coarser k-mesh as a check (6 atoms, 1,936 k-points): 23 s on 4 vCPUs (Intel Xeon).", "r²SCAN single point (6 atoms, 972 k-points): 29 s on 4 vCPUs (AMD EPYC).", "Together these used 9.7 vCPU-minutes."]}}